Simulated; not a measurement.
{"reaction": "[Fe(H₂O)₆]³⁺ + C₆H₅N₃ ⇌ [Fe(C₆H₅N₃)(H₂O)₅]³⁺ + H₂O", "what": "Binding of C₆H₅N₃, to give Fe(III) with 1 × benzotriazole, at a net charge of +3", "ligand": {"name": "benzotriazole", "as_a_neutral_molecule": "C₆H₅N₃", "SMILES_without_its_movable_protons,_and_with_its_donors_numbered": "c12ccccc1[n-:1][n:2][n:3]2"}, "about": "An equilibrium in water at 25 °C and infinite dilution, of the sort that decides what wet etches, cleans and polishes dissolve and keep in solution. A complex here has one central atom, and is given in its lowest form found, with whatever number of bound waters that has. Ions and ligands are crossed to fill series, so many of these species would really precipitate, polymerise or react further, or form too slowly to be seen, and none of that is considered.", "series": ["Binding of C₆H₅N₃, to give M(III) with 1 × benzotriazole, at a net charge of +3", "Binding of L, with a charge of 0, to give Fe(III) with 1 × L, at a net charge of +3", "Binding of C₆H₅N₃, to give Fe(III) with n × benzotriazole, at a net charge of +3"], "method": {"solvent": "There are two models of the water, both inside a continuum. The fuller one gives each solute 12 explicit outer waters, beyond any that are bound to its centre. The other has no outer waters. The continuum has no hydrogen bonds, and hydrates small or highly charged ions too weakly, so without outer waters a reaction that neutralises charge is often too favourable by many powers of ten.", "structures": "The learned potential OrbMol-v2, with a cheap continuum and corrections from DFT, searched the number of bound waters, the donors, the protons' places, the shape and the conformation. The lowest forms were then relaxed in B3LYP-D4 by PySCF, in C-PCM water with SMD's radii, with def2-SVP on H to F, def2-TZVP on heavier atoms (less the main groups' f functions), and diffuse functions on N, chalcogens and halogens. They were ranked by their free energy in ωB97M-V, the main method, less 8 kJ/mol for each bound water, which is our estimate of its gain from outer waters. The lowest was given outer waters, as were any close second and any likely form with one or two more bound waters, which may last only among outer ones. The lowest of those was then taken, by that method and the potential's vibrations, or by DFT's own where those were in doubt. It's used in every method. The model with no outer waters uses the form from which that cluster was begun, which needn't be its own lowest. Except under its clusters, a species is described below as it is with no outer waters.", "outer_waters": "The learned potential searched about 250 arrangements of the outer waters on that form, and B3LYP-D4 relaxed the whole of the likeliest cluster in which the solute keeps its protons and ligands. Its vibrations are from one-sided differences of DFT's forces, less the potential's estimate of their anharmonic error. A solute X has the chemical potential of X(H₂O)₁₂, less that of (H₂O)₁₂ at a twelfth of the liquid's concentration. One minimum so stands for the liquid's many arrangements. Bound waters may come off as it relaxes, which leaves more than 12 outer ones, and those further ones are subtracted at water's own chemical potential. The solute's conformation isn't searched again among the waters, so it may keep an inner hydrogen bond that they would really open. A free ligand, or an ion with only water's ligands, usually has the mean of two or three independent searches. Any CCSD(T) value with outer waters is ωB97M-V's, plus what CCSD(T) changes in the reaction without them, in which each proton is for this counted as H₃O⁺ less H₂O. There is none if a species has another form among the waters.", "free_energies": "All methods share the terms for nuclear motion: a rigid rotor with B3LYP-D4's unscaled harmonic vibrations, from differences of its forces, with Grimme's free-rotor entropy for modes under about 100 cm⁻¹. Small imaginary wavenumbers, which waters' nearly free turns often give, count as real. The terms include the spin's multiplicity and the symmetry number, which for a complex and its clusters is that of its donors on the nearest ideal polyhedron, halved if it's chiral and its ligand isn't. A linear complex has the whole molecule's, if that is larger. Other forms, conformers and orbital degeneracy aren't counted. Solutes are at 1 mol/L, and water is the pure liquid.", "stand_ins": "So it searched again, with a closed-shell element standing in for the centre, for the forms of [Fe(C₆H₅N₃)(H₂O)₅]³⁺. DFT relaxed both results with the real element, and the second was taken if it was clearly lower or a new form.", "energies": "Final energies are single points by PySCF, in the def2-TZVPD basis with density fitting, in SMD's continuum of water at 25 °C, with SMD18's radii for Br and I and at least 2 Å for each metal. Elements past Kr have def2's scalar-relativistic core potentials, and there is no other relativity, no spin–orbit coupling and no counterpoise correction. The second continuum is C-PCM, with 1.2 times the van der Waals radii (1.32 Å for H, and at least 2.4 Å for metals) and no surface tensions. The values in a vacuum are on the same structures. There most ions with two or more negative charges don't bind their last electrons, which only the basis holds in. Open shells are unrestricted. Several fillings of the centre's open shell were tried where its levels lie close.", "water": "With outer waters, a water molecule's chemical potential is the step from (H₂O)₁₂ to (H₂O)₁₃, by the means of about 16 searches of each. Without them, it's that of one molecule in the continuum, at 55.34 mol/L.", "properties": "Charges, spins and Wiberg's bond orders are of ωB97M-V's orbitals in SMD, in intrinsic atomic orbitals that are built on the free atoms' Hartree–Fock orbitals. The frontier levels are that calculation's too, where the lowest empty one is often a diffuse state, and the dipole is about the centre of mass.", "tests": "Of 464 species that were searched again with twice the starts, 13 came out over 14 kJ/mol lower with outer waters, which is 2.5 powers of ten in a constant, and 13 as much higher. The largest fall was 25 kJ/mol. Of 925 searches of outer waters on ions that had several, 1 ended over 25 kJ/mol above their middle one, or the lower of two. Such a stray is left out, but wouldn't be noticed in a complex with a ligand, which nearly always has only one. In 189 reactions with no outer waters, ωB97M-V/def2-QZVPPD was 2.9 kJ/mol from the main method on average (4.2% of their free energies' mean size). In 189 reactions with no outer waters, ωB97M-V by Psi4 was 0.9 kJ/mol from the main method on average (1.3% of their free energies' mean size).", "runs": "The runs below include those on rival forms, whose warnings needn't apply to the forms that are used."}, "doubts": ["Some of these results are doubtful; see the notes after them."], "results": [{"model": "with 12 outer waters", "equation": "[Fe(H₂O)₆]³⁺ + C₆H₅N₃ ⇌ [Fe(C₆H₅N₃)(H₂O)₅]³⁺ + H₂O", "known_error": "Against 553 binding constants that were measured, or follow from measured constants, ωB97M-V's values with 12 outer waters were 2.5 powers of ten off on average (50% of their mean size), with a mean error of +1.8. The other methods' average misses were: PBE0-D3(BJ) 3.3, r²SCAN-D4 2.9, CCSD(T) 2.5 (on 131). Between like-charged cases that differ only in the ion or the ligand, the 2741 changes were off by 67% of their measured mean size, and 92% of the 1754 of a power of ten or more had the right sign. Within one oxidation state, the 2708 changes were off by 67% of their measured mean size, and 92% of the 1736 of a power of ten or more had the right sign. The check of ωB97M-V, whose marks were 2 powers of ten, 50% and 85%, was missed. For the 270 with a ligand that we class, like this one, as binding by one donor, the mean error was +0.3, with a standard deviation of 1.9. For the 19 with this ion, the mean error was +2.4, with a standard deviation of 4.2. Too few have this case's charges or this ligand to give an error for those.", "scatter": "Independent searches of one solute's outer waters scatter by about 6 kJ/mol, which here is a standard deviation of about 1.3 in the value.", "log₁₀ K of binding": {"ωB97M-V": 0.1, "PBE0-D3(BJ)": 0.0, "r²SCAN-D4": 0.0}, "agreement": "The 3 methods agree in sign, and span 0.1. They share the structures and the model of the water, whose errors aren't in that spread."}, {"model": "with no outer waters", "equation": "[Fe(H₂O)₆]³⁺ + C₆H₅N₃ ⇌ [Fe(C₆H₅N₃)(H₂O)₅]³⁺ + H₂O", "known_error": "Against 553 binding constants that were measured, or follow from measured constants, ωB97M-V's values with no outer waters were 9.3 powers of ten off on average (185% of their mean size), with a mean error of +9.3. The other methods' average misses were: PBE0-D3(BJ) 10.0, r²SCAN-D4 10.1, LC-ωPBE-D3(BJ) 10.4, CCSD(T) 9.1 (on 188). Between like-charged cases that differ only in the ion or the ligand, the 2741 changes were off by 121% of their measured mean size, and 93% of the 1754 of a power of ten or more had the right sign. Within one oxidation state, the 2708 changes were off by 120% of their measured mean size, and 93% of the 1736 of a power of ten or more had the right sign. The check of ωB97M-V, whose marks were 2 powers of ten, 50% and 85%, was missed. For the 270 with a ligand that we class, like this one, as binding by one donor, the mean error was +6.9, with a standard deviation of 5.1. For the 19 with this ion, the mean error was +18.2, with a standard deviation of 9.7. Too few have this case's charges or this ligand to give an error for those.", "log₁₀ K of binding": {"ωB97M-V": 0.2, "PBE0-D3(BJ)": 1.4, "r²SCAN-D4": 1.4, "LC-ωPBE-D3(BJ)": 1.6}, "agreement": "The 4 methods agree in sign, and span 1.4. They share the structures and the model of the water, whose errors aren't in that spread.", "in_another_continuum": {"ωB97M-V in C-PCM": 2.2}}], "free_energy's_parts_kJ_per_mol": {"ωB97M-V energy in SMD": -22.2, "B3LYP-D4 nuclear motion, with spin and symmetry": 20.8, "total with no outer waters": -1.4, "ωB97M-V change to the model with outer waters": 1.1, "total with 12 outer waters": -0.3}, "species": [{"species": "[Fe(H₂O)₆]³⁺", "spin": "sextet", "spins_tried": ["sextet"], "ωB97M-V_⟨S²⟩": 8.754, "coordination_number": 6, "shape": "octahedral", "bonds_to_the_centre": [{"donor": "H₂O", "B3LYP-D4_lengths_Å": [2.031, 2.032, 2.033, 2.034, 2.035, 2.036], "ωB97M-V_bond_orders": [0.27, 0.26, 0.27, 0.27, 0.27, 0.27]}], "ωB97M-V_charges_e": {"Fe": 2.03, "H₂O, on average": 0.16}, "ωB97M-V_spin_on_the_centre": 4.42, "most_positive_proton": {"on": "O", "ωB97M-V_charge_e": 0.46, "B3LYP-D4_bond_length_Å": 0.974}, "ωB97M-V_levels_eV": {"highest filled": -12.939, "lowest empty": -2.692}, "ωB97M-V_dipole_D": 3.85, "ωB97M-V_SMD_solvation_energy_kJ_per_mol": -1959.8, "B3LYP-D4_zero_point_energy_kJ_per_mol": 389.2, "symmetry_number": 24, "searched": {"relaxations by the learned potential": 264, "constitutions ranked by DFT": 7, "forms that DFT began to relax": 4}, "its_clusters_with_outer_waters": [{"hydrogen_bonds_given_to_the_outer_waters": 12, "hydrogen_bonds_taken_from_them": 2, "ωB97M-V_charge_on_them_e": 1.03, "B3LYP-D4_bonds_to_the_centre_Å": {"H₂O": [2.023, 2.024, 2.038, 2.044, 2.055, 2.057]}, "ωB97M-V_chemical_potential_less_that_with_no_outer_waters_kJ_per_mol": -102.1}, {"hydrogen_bonds_given_to_the_outer_waters": 12, "hydrogen_bonds_taken_from_them": 1, "ωB97M-V_charge_on_them_e": 1.04, "B3LYP-D4_bonds_to_the_centre_Å": {"H₂O": [2.01, 2.022, 2.025, 2.03, 2.066, 2.083]}, "ωB97M-V_chemical_potential_less_that_with_no_outer_waters_kJ_per_mol": -101.3}, {"hydrogen_bonds_given_to_the_outer_waters": 12, "hydrogen_bonds_taken_from_them": 1, "ωB97M-V_charge_on_them_e": 1.06, "B3LYP-D4_bonds_to_the_centre_Å": {"H₂O": [2.021, 2.022, 2.025, 2.046, 2.066, 2.074]}, "ωB97M-V_chemical_potential_less_that_with_no_outer_waters_kJ_per_mol": -102.6}]}, {"species": "C₆H₅N₃", "spin": "singlet", "the_ligands'_movable_protons_are_on": {"ring N (like atom 1)": 1}, "most_positive_proton": {"on": "N", "ωB97M-V_charge_e": 0.377, "B3LYP-D4_bond_length_Å": 1.019}, "ωB97M-V_most_negative_donor's_charge_e": -0.27, "ωB97M-V_levels_eV": {"highest filled": -8.981, "lowest empty": 0.652}, "ωB97M-V_dipole_D": 5.94, "ωB97M-V_SMD_solvation_energy_kJ_per_mol": -43.2, "B3LYP-D4_zero_point_energy_kJ_per_mol": 279.1, "symmetry_number": 1, "searched": {"relaxations by the learned potential": 176, "constitutions ranked by DFT": 2, "forms that DFT began to relax": 2}, "its_clusters_with_outer_waters": [{"hydrogen_bonds_given_to_the_outer_waters": 1, "hydrogen_bonds_taken_from_them": 2, "ωB97M-V_charge_on_them_e": -0.08, "ωB97M-V_chemical_potential_less_that_with_no_outer_waters_kJ_per_mol": 19.0}, {"hydrogen_bonds_given_to_the_outer_waters": 1, "hydrogen_bonds_taken_from_them": 2, "ωB97M-V_charge_on_them_e": -0.08, "ωB97M-V_chemical_potential_less_that_with_no_outer_waters_kJ_per_mol": 19.6}, {"hydrogen_bonds_given_to_the_outer_waters": 1, "hydrogen_bonds_taken_from_them": 2, "ωB97M-V_charge_on_them_e": -0.07, "ωB97M-V_chemical_potential_less_that_with_no_outer_waters_kJ_per_mol": 11.4}]}, {"species": "[Fe(C₆H₅N₃)(H₂O)₅]³⁺", "spin": "sextet", "spins_tried": ["sextet"], "ωB97M-V_⟨S²⟩": 8.754, "coordination_number": 6, "shape": "octahedral", "opposite_each_other": ["H₂O and H₂O", "H₂O and H₂O", "H₂O and ring N (like atom 1) of C₆H₅N₃"], "bonds_to_the_centre": [{"donor": "ring N (like atom 1) of C₆H₅N₃", "B3LYP-D4_lengths_Å": [2.064], "ωB97M-V_bond_orders": [0.31]}, {"donor": "H₂O", "B3LYP-D4_lengths_Å": [2.038, 2.047, 2.052, 2.053, 2.062], "ωB97M-V_bond_orders": [0.26, 0.26, 0.26, 0.26, 0.24]}], "ωB97M-V_charges_e": {"Fe": 2.0, "C₆H₅N₃": 0.22, "H₂O, on average": 0.16}, "ωB97M-V_spin_on_the_centre": 4.4, "the_ligands'_movable_protons_are_on": {"ring N (like atom 1)": 1}, "most_positive_proton": {"on": "O", "ωB97M-V_charge_e": 0.46, "B3LYP-D4_bond_length_Å": 0.974}, "ωB97M-V_levels_eV": {"highest filled": -9.543, "lowest empty": -2.747}, "ωB97M-V_dipole_D": 20.29, "B3LYP-D4_zero_point_energy_kJ_per_mol": 611.0, "symmetry_number": 4, "searched": {"relaxations by the learned potential": 880, "constitutions ranked by DFT": 63, "forms that DFT began to relax": 23}, "other_forms": [{"form": "[Fe(C₆H₅N₃)(H₂O)₆]³⁺", "spin": "sextet", "shape": "capped trigonal prismatic", "donors": {"ring N (like atom 1) of C₆H₅N₃": 1, "H₂O": 6}, "the_ligands'_movable_protons_are_on": {"ring N (like atom 1)": 1}, "free_energy_above_it_with_no_outer_waters_kJ_per_mol": {"ωB97M-V": 36.0, "PBE0-D3(BJ)": 40.7, "r²SCAN-D4": 32.8, "LC-ωPBE-D3(BJ)": 42.6}}, {"form": "[Fe(C₆H₆N₃)(OH)(H₂O)₄]³⁺", "spin": "sextet", "shape": "octahedral", "donors": {"ring N (like atom 2) of C₆H₆N₃": 1, "H₂O": 4, "OH": 1}, "the_ligands'_movable_protons_are_on": {"ring N (like atom 1)": 2}, "free_energy_above_it_with_no_outer_waters_kJ_per_mol": {"ωB97M-V": 33.2, "PBE0-D3(BJ)": 30.0, "r²SCAN-D4": 25.4, "LC-ωPBE-D3(BJ)": 26.5}}], "B3LYP-D4_harmonic_wavenumbers_cm⁻¹": "41 53 70 85 101 112 125 132 146 152 160 168 172 177 182 187 222 227 237 300 304 309 338 350 358 394 413 437 441 442 444 449 549 576 642 648 660 663 669 681 686 724 775 791 799 885 915 991 1016 1036 1058 1130 1148 1198 1266 1314 1315 1332 1426 1429 1480 1540 1568 1568 1570 1576 1582 1644 1670 3200 3210 3227 3240 3549 3699 3703 3709 3711 3719 3778 3784 3791 3791 3799", "B3LYP-D4_atoms_Å": "Fe 0.000 0.000 0.000; C 1.756 -3.544 -1.608; C 2.557 -4.692 -1.532; C 3.160 -4.925 -0.304; C 2.973 -4.055 0.804; C 2.179 -2.920 0.726; C 1.566 -2.674 -0.514; N 0.729 -1.673 -0.963; N 0.415 -1.878 -2.216; N 1.014 -2.977 -2.608; H 2.693 -5.355 -2.387; H 3.798 -5.803 -0.181; H 3.474 -4.290 1.745; H 2.035 -2.254 1.576; O -0.656 1.717 0.934; O -1.900 -0.249 -0.735; O -0.526 -1.073 1.651; O 0.456 1.109 -1.667; O 1.836 0.384 0.819; H 0.888 -3.301 -3.570; H -1.472 2.148 0.625; H -0.016 2.420 1.144; H -2.627 -0.382 -0.101; H -2.216 0.373 -1.414; H -0.783 -2.010 1.577; H -1.133 -0.653 2.286; H -0.014 1.956 -1.775; H 0.465 0.676 -2.540; H 2.368 1.108 0.443; H 1.914 0.440 1.788", "its_clusters_with_outer_waters": [{"hydrogen_bonds_given_to_the_outer_waters": 11, "hydrogen_bonds_taken_from_them": 2, "ωB97M-V_charge_on_them_e": 0.93, "B3LYP-D4_bonds_to_the_centre_Å": {"ring N (like atom 1) of C₆H₅N₃": [2.138], "H₂O": [2.017, 2.027, 2.033, 2.052, 2.059]}, "ωB97M-V_chemical_potential_less_that_with_no_outer_waters_kJ_per_mol": -93.2}], "the_first_cluster's_B3LYP-D4_atoms_Å": "Fe 0.000 0.000 0.000; C 1.387 -3.916 -1.235; C 2.027 -5.140 -0.978; C 2.549 -5.293 0.297; C 2.442 -4.271 1.281; C 1.809 -3.065 1.026; C 1.274 -2.897 -0.265; N 0.596 -1.861 -0.868; N 0.307 -2.192 -2.098; N 0.767 -3.401 -2.337; H 2.105 -5.916 -1.740; H 3.061 -6.222 0.557; H 2.875 -4.448 2.267; H 1.729 -2.286 1.781; O -0.699 1.621 1.060; O -1.750 -0.045 -1.069; O -0.736 -1.156 1.494; O 0.749 1.087 -1.546; O 1.787 0.250 0.900; H 0.629 -3.832 -3.286; H -1.663 1.848 0.965; H -0.164 2.466 1.101; H -2.568 -0.325 -0.570; H -1.976 0.834 -1.474; H -1.408 -1.876 1.354; H -0.922 -0.703 2.358; H 0.533 2.067 -1.525; H 0.491 0.772 -2.462; H 2.296 1.077 0.665; H 1.832 0.135 1.900; O -3.336 2.023 0.801; H -3.690 1.107 0.801; H -3.834 2.515 1.471; O 3.061 2.529 0.331; H 3.952 2.655 0.690; H 3.088 2.851 -0.609; O 0.785 3.805 1.086; H 1.704 3.461 0.964; H 0.800 4.400 1.850; O -2.657 -2.981 1.183; H -2.542 -3.632 0.471; H -2.860 -3.500 1.978; O -3.931 -0.672 0.347; H -4.727 -0.865 -0.172; H -3.647 -1.532 0.734; O 0.050 0.026 -3.877; H -0.856 0.273 -4.119; H -0.030 -0.853 -3.447; O 0.052 3.647 -1.591; H -0.900 3.415 -1.689; H 0.169 3.923 -0.657; O 1.850 0.001 3.518; H 0.899 0.094 3.752; H 2.096 -0.895 3.797; O 2.882 3.568 -2.181; H 3.101 2.952 -2.897; H 1.911 3.667 -2.225; O 0.437 -4.549 -4.801; H -0.490 -4.719 -5.033; H 0.777 -4.007 -5.531; O -2.456 2.478 -1.768; H -3.114 2.660 -2.457; H -2.938 2.529 -0.911; O -0.889 0.394 3.655; H -1.555 0.458 4.357; H -1.005 1.177 3.085"}], "notes_on_the_results": {"doubts": ["[Fe(C₆H₅N₃)(H₂O)₅]³⁺: There is no value by ωB97M-V in a vacuum, since its self-consistent field didn't converge."]}, "run_times": ["a search by a learned potential (OrbMol-v2, with a cheap continuum), with single points by B3LYP-D4 in C-PCM water in PySCF, 3 runs (3 to 22 atoms): 18 to 173 s each on 8 vCPUs (AMD EPYC, Intel Xeon).", "relaxation of the likeliest forms by B3LYP-D4 in C-PCM water, in PySCF (22 atoms): 554 s on 8 vCPUs (AMD EPYC).", "a search by a learned potential (OrbMol-v2, with a cheap continuum), with single points and forces by B3LYP-D4 in C-PCM water in PySCF (22 atoms): 166 s on 8 vCPUs (AMD EPYC).", "relaxation of the likeliest forms by B3LYP-D4 in C-PCM water, in PySCF, 2 runs (3 to 14 atoms): 17 to 103 s each on 4 vCPUs (AMD EPYC).", "vibrations by B3LYP-D4 in C-PCM water, in PySCF, 2 runs (3 to 14 atoms): 5 to 401 s each on 4 vCPUs (AMD EPYC).", "def2-TZVPD single points in PySCF, in four functionals in SMD water, and in ωB97M-V also in C-PCM and a vacuum, 5 runs (3 to 22 atoms): 11 to 854 s each on 4 vCPUs (AMD EPYC).", "vibrations by B3LYP-D4 in C-PCM water, in PySCF (19 atoms): 302 s on 16 vCPUs (AMD EPYC).", "a search of outer waters by a learned potential (OrbMol-v2, with a cheap continuum), 7 runs (50 to 66 atoms): 899 to 1,930 s each on 32 vCPUs (AMD EPYC).", "relaxation with outer waters by B3LYP-D4 in C-PCM water, in PySCF, 6 runs (50 to 55 atoms): 621 to 1,444 s each on 16 vCPUs (AMD EPYC, Intel Xeon).", "vibrations with outer waters by B3LYP-D4 in C-PCM water, in PySCF, 21 runs (50 to 66 atoms): 1,050 to 3,740 s each on 32 vCPUs (AMD EPYC, Intel Xeon).", "def2-TZVPD single points in PySCF, in three functionals in SMD water, 6 runs (50 to 55 atoms): 852 to 1,897 s each on 16 vCPUs (AMD EPYC, Intel Xeon).", "a search by a learned potential (OrbMol-v2, with a cheap continuum), with single points by B3LYP-D4 in C-PCM water in PySCF (33 atoms): 1,388 s on 16 vCPUs (Intel Xeon).", "relaxation of the likeliest forms by B3LYP-D4 in C-PCM water, in PySCF, 4 runs (30 to 33 atoms): 236 to 2,783 s each on 16 vCPUs (AMD EPYC).", "a search by a learned potential (OrbMol-v2, with a cheap continuum), with single points and forces by B3LYP-D4 in C-PCM water in PySCF, 2 runs (33 atoms): 1,914 to 3,492 s each on 16 vCPUs (AMD EPYC).", "a search by a learned potential (OrbMol-v2, with a cheap continuum and a closed-shell stand-in for the centre), with single points and forces by B3LYP-D4 in C-PCM water in PySCF (30 atoms): 871 s on 16 vCPUs (AMD EPYC).", "def2-TZVPD single points in PySCF, in four functionals in SMD water, and in ωB97M-V also in C-PCM and a vacuum, 6 runs (30 to 33 atoms): 1,485 to 3,361 s each on 8 vCPUs (AMD EPYC, Intel Xeon).", "vibrations by B3LYP-D4 in C-PCM water, in PySCF, 3 runs (30 to 33 atoms): 978 to 2,080 s each on 32 vCPUs (AMD EPYC, Intel Xeon).", "relaxation with outer waters by B3LYP-D4 in C-PCM water, in PySCF (66 atoms): 1,571 s on 32 vCPUs (Intel Xeon).", "def2-TZVPD single points in PySCF, in three functionals in SMD water (66 atoms): 2,221 s on 32 vCPUs (AMD EPYC)."]}